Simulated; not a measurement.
{"formula": "DyCoIn5", "space_group": "P4/mmm", "property": "surface energy and work function", "of": {"face": "(0 0 1)", "terminations": ["2 In, with Co at 1.43 Å beneath it as cut", "DyIn, with 2 In at 2.28 Å beneath it as cut"]}, "method": {"name": "r²SCAN on a slab", "program": "our DFT code", "known_error": "In our r²SCAN tests, work functions were 0.2 eV too low on average and up to 0.7 (37 faces of 16 crystals), and five elements' mean surface energies within 21% of measurement; compounds' are untested."}, "notes": ["The surface stress is rough: in our test on one face of a metal, it went from 0.8 to 1.9 N/m with the mesh and the thickness.", "The cut breaks 19.4 Dy–In (3.22 Å) and 19.4 In–In (3.22 Å) bonds per nm², for the two new faces together.", "The slab's two sides differ, so its energy and stress are their means, and any pair of numbers is in the order of the terminations.", "The slab is bare and stoichiometric. A learned potential (PET-OMat) chose its cut and starting positions, from which r²SCAN relaxed it, with its middle held. A reconstruction may have been missed, and no other thickness was tried.", "The remaining notes are on the crystal's structure and ground state.", "Dy is calculated as trivalent, with its 4f electrons held in the core, so their moment and levels are left out. Its PAW file is pslibrary's, regenerated with an added f projector that was set by agreement with VASP."], "values": {"mean_surface_energy_J_per_m2": 0.92, "work_function_eV": [4.02, 3.57], "mean_tensile_surface_stress_averaged_over_directions_N_per_m": 1.7, "outer_atoms_move_out_from_slab_middle_A": [{"In": 0.07}, {"Dy": -0.13, "In": 0.0}]}, "structure": {"cell": {"a": 4.537, "c": 7.435}, "sites": [["Dy", "1a", 0, 0, 0], ["Co", "1b", 0, 0, 0.5], ["In", "1c", 0.5, 0.5, 0], ["In", "4i", 0, 0.5, 0.3072]], "relaxed_in": "r²SCAN", "starting_structure": "a calculated one from the Materials Project", "slab": {"atoms": 14, "thickness_A": 14.9, "surface_cell": {"a": 4.54, "b": 4.54, "gamma": 90.0}}}, "ground_state": {"method": "r²SCAN", "program": "our DFT code", "energy_above_hull_meV_per_atom": 0, "magnetic_order_without_4f_moments": "none"}, "run_times": {"this_property": ["The learned potential PET-OMat, first guess at the structure, which DFT may not use (7 atoms): 11 s on 4 vCPUs (AMD EPYC).", "The learned potential PET-OMat, screening and relaxations of candidate slabs, 3 runs (at most 112 atoms): from 41 s (1 face) to 4.3 min (13 faces) on 16 vCPUs, summing to 5.8 min.", "Our DFT code, r²SCAN relaxation in a fixed cell, 4 runs (cell with vacuum): from 28 s (14 atoms, 64 k-points, 4 steps) to 1.7 min (42 atoms, 24 k-points, 6 steps) on 16 vCPUs (Intel Xeon), summing to 4.7 min.", "Our DFT code, r²SCAN single point, 4 runs: from 32 s (14 atoms, 720 k-points) to 84 s (42 atoms, 48 k-points, cell with vacuum) on 16 vCPUs (Intel Xeon), summing to 3.9 min.", "Our DFT code, r²SCAN single point, 4 runs: from 32 s (7 atoms, 1,296 k-points) to 78 s (7 atoms, 1,458 k-points) on 4 vCPUs (Intel Xeon), summing to 3.9 min.", "Together these used 4.1 vCPU-hours.", "These runs were for 4 cuts of its faces together."]}}